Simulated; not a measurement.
{"formula": "Y2Hf2O5Se2", "space_group": "I4/mmm", "property": "point defect", "of": {"defect": "interstitial H"}, "method": {"name": "r²SCAN supercell at one k-point, searched from several starting structures in PBEsol, corrected for its size, and set against HSE06's band edges", "program": "VASP 6.6.1, with our DFT code for the band edges and the permittivity, and pydefect 0.10.1 for the correction", "known_error": "Hydrogen's levels were 0.07 eV from measured ones on average in eight semiconductors, though in wide gaps it came out deep where a shallow state is also seen; formation energies were 0.5 eV off for Schottky and Frenkel pairs, nearly all in halides, and a like calculation of neutral oxygen vacancies was 0.8 eV off."}, "notes": ["Charges from +1 to −1 were calculated, in a supercell of 99 atoms whose images lie 11.8 Å apart. There, at one mean-value k-point, away from Γ, VASP relaxed eleven defect structures with PBEsol, and then, with r²SCAN, the best at each charge that the defect held. A relaxation stops, often at its first step in the second functional, once it is predicted to gain under 4 meV more in the first or 8 meV in the second, and that gain is counted. One that runs out of steps may have up to 50 meV left. The size correction (after Kumagai and Oba) uses a static permittivity of 13.2 to 16.7 by axis.", "Only its likeliest places were calculated, so a lower one may have been missed. Only the nearest neighbours are listed, so longer bonds may be left out. HSE06 often makes so wide a gap too narrow, by a few tenths of an eV or, in the widest, by over 2 eV, so levels may lie further from one edge or both than is given, and one just inside the true gap may be missed. The edges' error also passes into the formation energies of charged states, and of those with a shallow or localised carrier.", "The remaining notes are on the crystal's structure and ground state.", "The gap in r²SCAN is typically 20 to 30% too narrow, by our tests.", "With spin–orbit coupling a gap in r²SCAN is usually too narrow, so it needn't be nearer the real one than the gap without."], "structure": {"cell": {"a": 3.944, "c": 24.362}, "sites": [["Y", "4e", 0, 0, 0.3343], ["Hf", "4e", 0, 0, 0.0796], ["O", "2a", 0, 0, 0], ["O", "8g", 0, 0.5, 0.1031], ["Se", "4e", 0, 0, 0.2065]], "relaxed_in": "r²SCAN", "starting_structure": "a calculated one, made by putting other elements into a structure from the Materials Project or the Crystallography Open Database and relaxing it with the learned potential PET-OMat"}, "values": {"host_band_gap_eV": 3.1, "stable_charges": [1, -1], "transition_levels": [{"charges": "+1/-1", "above_valence_band_eV": 1.09, "below_conduction_band_eV": 2.01}], "formation_energy_with_fermi_level_at_valence_band_top_eV": {"+1": 0.78, "-1": 2.96}, "formation_energy_with_fermi_level_in_mid_gap_eV": 1.41, "growth_for_these_energies": {"favours_the_defect": "most", "chemical_potentials_from_elements_at_0_K_eV": {"H": -0.71}, "in_equilibrium_with": ["H₂ gas at 1000 K and 1 bar"]}}, "ground_state": {"method": "r²SCAN", "program": "our DFT code", "energy_above_hull_meV_per_atom": 35, "magnetic_order": "none"}, "notes_on_the_results": {"notes": ["Aligned by the mean electrostatic potential, HSE06's valence-band top lies 0.28 eV below r²SCAN's, and its conduction-band bottom 0.23 eV above r²SCAN's, whose gap is 2.60 eV with the supercell's settings. These values leave out spin–orbit coupling, which narrows the ground state's gap by 0.14 eV. Unless it is said below, a deep level stays put while those edges move, so its depth changes by that edge's shift.", "The level (+1/−1) takes more than one electron at once (negative U), and there the charge 0 lies 0.45 eV higher with its hole self-trapped (and its self-interaction taken out).", "At a charge of +1, it has 1 O at 0.99 Å. At a charge of −1, it has 2 Hf at 2.12 Å and 1 O at 2.29 Å, and one O atom has moved 1.0 Å away from it.", "The following capture's numbers are only for information, and aren't settled, since one of its two states is never stable. At a charge of 0 the defect can capture an electron from the conduction-band bottom, which frees 2.45 eV. The atoms then move, by 6.6 amu^½ Å in mass-weighted distance, and give 1.88 eV to phonons, so the emission peaks at 0.57 eV. Of that relaxation, 0.26 eV is the correction for the cell's size, mostly for the ions' polarisation beyond it. The motion and its forces are only those within the cell. By the forces that set off that motion, the phonons' mean energy is 28 meV, and so the Huang–Rhys factor is 67. That makes the band 0.54 eV wide at half its height in the cold, and 0.77 eV at 300 K. The two states' parabolas cross 0.04 eV up, which is the classical barrier to capture without light. Any error in HSE06's gap passes into these energies. This capture is at the level (0/−1), 0.65 eV above the valence-band top and 2.45 eV below the conduction-band bottom. That isn't among the levels above, since the state at a charge of 0 misses being stable by 0.45 eV where it comes nearest. In that state the hole traps itself. 64% of its orbital is on one H. The H's 2 bonds to Hf, of 2.12 Å, lengthen by 1.23 Å. The angle between those two bonds closes from 105° to 70°.", "With the Fermi level at the valence-band top, the formation energy is 2.32 eV at a charge of 0. By these runs that charge is never stable.", "H₂ is taken as no richer than at 1000 K and 1 bar, and all else is at 0 K. Steam and hydrogen's other gaseous compounds are counted only as solids at 0 K, so in a crystal that hydrogen reduces easily the true formation energy is higher. With the Fermi level less than 0.14 eV below the conduction-band bottom its energy is below zero, so it would form until it had pushed the Fermi level back."]}, "run_times": {"this_property": ["Our DFT code, HSE06 single point (11 atoms, 49 k-points): 27 s on 16 vCPUs (AMD EPYC).", "Our DFT code, r²SCAN single point with band energies (11 atoms, 144 k-points, bands at 4 k-points): 10 s on 4 vCPUs (AMD EPYC).", "Our DFT code, r²SCAN DFPT Γ-point phonons, permittivity and Born charges with their ground state (11 atoms, 100 k-points, further k-points of its own for the field's response): 35 s on 16 vCPUs (AMD EPYC).", "pydefect, finite-size charge corrections, 15 runs: 2 to 3 s each on 4 vCPUs (AMD EPYC), summing to 39 s.", "Its runs, timed or not, include those on the perfect crystal, and any on an element, but not those behind its hull of competing phases."]}}